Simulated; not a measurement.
{"formula": "Pb2GaSbS5", "space_group": "Cmc2_1", "property": "Bader charges", "method": {"name": "r²SCAN, with Bader's analysis of the density", "program": "our DFT code", "known_error": "In our tests on over 100 crystals, our DFT code's and VASP's mean charges of an element differed by 0.01 e in the median, and by about 0.3 e at most, in perchlorates, where our DFT code's match a calculation with all the electrons."}, "notes": ["A Bader charge is not an oxidation state: in a salt it's usually smaller, and in an alloy it also counts how the atoms share the space.", "Our own script averages the atoms' charges, and gives any maximum of the density on a bond between two like atoms of a non-metal or metalloid to those atoms.", "The values leave out spin–orbit coupling.", "The remaining notes are on the crystal's structure and ground state.", "Without spin–orbit coupling, the gap in r²SCAN of a compound of Pb, Bi or Po can be far wider than the real one, as it is in PbTe and Bi₂Te₃.", "With spin–orbit coupling a gap in r²SCAN is usually too narrow, so it needn't be nearer the real one than the gap without."], "caution": "The crystal's structure or ground state is in some doubt; see the notes after the results.", "structure": {"cell": {"a": 3.924, "b": 17.78, "c": 12.545}, "sites": [["Pb", "4a", 0, 0.1274, 0], ["Pb", "4a", 0, 0.1135, 0.3492], ["Ga", "4a", 0, 0.452, 0.2739], ["Sb", "4a", 0, 0.2003, 0.6467], ["S", "4a", 0, 0.0098, 0.6853], ["S", "4a", 0, 0.2886, 0.0047], ["S", "4a", 0, 0.3272, 0.3144], ["S", "4a", 0, 0.3379, 0.6683], ["S", "4a", 0, 0.4863, 0.9309]], "relaxed_in": "r²SCAN", "starting_structure": "a calculated one from the Alexandria database"}, "values": {"mean_charges_e": {"Pb": 1.11, "Ga": 1.27, "Sb": 1.27, "S": -0.95}, "mean_basin_volumes_Å3": {"Pb": 24.0, "Ga": 12.4, "Sb": 21.7, "S": 27.4}}, "ground_state": {"method": "r²SCAN", "program": "our DFT code", "energy_above_hull_meV_per_atom": 25, "magnetic_order": "none"}, "notes_on_the_results": {"notes": ["The remaining notes are on the crystal's structure and ground state.", "The crystal's relaxation moved far from the starting structure."]}, "run_times": {"this_property": ["Our DFT code, r²SCAN single point with Bader charges (18 atoms, 120 k-points): 55 s on 4 vCPUs (Intel Xeon)."]}}